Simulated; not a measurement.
{"formula": "NiPS", "space_group": "P2_1/c", "property": "Bader charges", "method": {"name": "r²SCAN, with Bader's analysis of the density", "program": "our DFT code", "known_error": "In our tests on over 100 crystals, our DFT code's and VASP's mean charges of an element differed by 0.01 e in the median, and by about 0.3 e at most, in perchlorates, where our DFT code's match a calculation with all the electrons."}, "notes": ["A Bader charge is not an oxidation state: in a salt it's usually smaller, and in an alloy it also counts how the atoms share the space.", "Our own script averages the atoms' charges, and gives any maximum of the density on a bond between two like atoms of a non-metal or metalloid to those atoms.", "Electrons between the atoms, as in an electride, count as an atom's unless the density has a maximum there."], "caution": "The crystal's structure or ground state is in some doubt; see the notes after the results.", "structure": {"cell": {"a": 5.493, "b": 4.913, "c": 7.044, "beta": 90.75}, "sites": [["Ni", "4e", 0.2486, 0.0367, 0.3369], ["P", "4e", 0.1273, 0.1359, 0.6366], ["S", "4e", 0.3689, 0.7049, 0.1326]], "relaxed_in": "r²SCAN", "starting_structure": "a calculated one from the Alexandria database"}, "values": {"mean_charges_e": {"Ni": 0.39, "P": 0.22, "S": -0.61}, "mean_basin_volumes_Å3": {"Ni": 10.8, "P": 16.9, "S": 19.7}}, "ground_state": {"method": "r²SCAN", "program": "our DFT code", "energy_above_hull_meV_per_atom": 92, "magnetic_order": "none"}, "notes_on_the_results": {"notes": ["The remaining notes are on the crystal's structure and ground state.", "The crystal lies 92 meV per atom above another structure of this formula, one built by analogy with a form of PdPS, in space group Pbcn.", "Another structure of this formula, a measured one (COD 9012257) in space group P2_13, lies 59 meV per atom below the crystal."]}, "run_times": {"this_property": ["Our DFT code, r²SCAN single point with Bader charges (12 atoms, 450 k-points): 22 s on 16 vCPUs (Intel Xeon)."]}}